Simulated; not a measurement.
{"formula": "Rb2PuSe3", "space_group": "C2/m", "property": "effective masses", "method": {"name": "r²SCAN+rVV10 without spin–orbit coupling or phonons, as the bare bands' conductivity masses, averaged over each edge's carriers at 300 K", "program": "The DFT code and BoltzTraP2 26.3.1"}, "notes": ["A carrier's mass is the harmonic mean over directions.", "The distance to the next band is the least at one k-point, among the states within 0.1 eV of the edge.", "A density-of-states mass is that of one band with both spins which would hold as many carriers.", "The moments are held in their order, which a real crystal may have lost at 300 K. Another order, even of nearly the same energy, can halve or double a heavy mass.", "Values are capped at 50 mₑ. A heavier mass is only rough, and the interpolation's noise can make it far too light.", "In reality an actinide's 5f bands are much changed by spin–orbit coupling and by correlation, which are left out, so the figures for any edge that is made of them are only a rough guide.", "Coordinates of k are in the reciprocal axes of the conventional cell.", "The remaining notes are on the crystal's structure and ground state.", "A partly filled 5f shell has several states in r²SCAN, and a calculation can end in one that is up to 0.1 eV per atom above the lowest, with another gap and another ranking of the magnetic orders.", "r²SCAN puts the filled 5f levels of plutonium too high and the empty ones too low, so the real gap may be much wider than r²SCAN's.", "The ground state's two gaps alone don't show whether spin–orbit coupling has inverted the bands.", "With spin–orbit coupling a gap in r²SCAN+rVV10 is usually too narrow, unless the bands are inverted, so it needn't be nearer the real one than the gap without.", "r²SCAN+rVV10 can choose the wrong magnetic order, or give one to a crystal that really has none."], "caution": "Some of these results are doubtful; see the notes after them.", "values": {"electron_mass_mₑ": 11, "electron_masses_by_direction_mₑ": {"along a": 5.1, "along b": 14, "normal to the ab plane": "over 50"}, "electron_density_of_states_mass_mₑ": 6.8, "effective_density_of_conduction_states_at_300_K_per_cm3": 4.5e+20, "conduction_bottom_at": "Γ", "distance_to_the_next_conduction_band_of_its_spin_eV": 0.03, "distance_to_the_conduction_bottom_of_the_other_spin_eV": 1.49, "hole_mass_mₑ": 5.5, "hole_masses_by_direction_mₑ": {"along b": 3.6, "at 4° from a": 5.5, "at 4° from the normal to the ab plane": 12}, "hole_density_of_states_mass_mₑ": 5.6, "effective_density_of_valence_states_at_300_K_per_cm3": 3.3e+20, "valence_top_at": "zone-boundary point k = (0, 1, 0)", "distance_to_the_next_valence_band_of_its_spin_eV": 0.0, "distance_to_the_valence_top_of_the_other_spin_eV": 0.37}, "structure": {"cell": {"a": 7.612, "b": 13.293, "c": 8.248, "beta": 108.5}, "sites": [["Rb", "2a", 0, 0, 0], ["Rb", "2d", 0, 0.5, 0.5], ["Rb", "4g", 0, 0.3498, 0], ["Pu", "4h", 0, 0.168, 0.5], ["Se", "4i", 0.1873, 0, 0.6964], ["Se", "8j", 0.2404, 0.191, 0.2964]], "relaxed_in": "r²SCAN+rVV10", "starting_structure": "a calculated one from the Alexandria database"}, "ground_state": {"method": "r²SCAN+rVV10", "program": "dft", "energy_above_hull_meV_per_atom": 6, "magnetic_order": "ferromagnetic", "kind_of_order_is_decided_in_this_method": false}, "notes_on_the_results": {"notes": ["Electrons, whose edge lies at Γ: 5.07 mₑ along a, 13.6 along b and 170 normal to the ab plane, with a harmonic mean of 10.9. Their density-of-states mass, that of one band with both spins which would hold as many carriers as all their valleys do, is 6.85 mₑ. At the edge's own wavevector, the next band of its spin lies 0.13 eV higher. Among the states within 0.1 eV of the edge, that vertical distance falls to about 0.03 eV. The other spin's edge lies about 1.49 eV higher.", "HSE06 puts the conduction bottom at zone-boundary point k = (0, 0, 0.5), so the electrons' masses may differ from these.", "The gap of these bands, 0.53 eV, is well under HSE06's, 1.24, so their edges may be other states than the real ones, or have other shapes.", "The remaining notes are on the crystal's structure and ground state.", "The ground state's moments on plutonium are the spins alone, without the orbital moments that spin–orbit coupling brings. The real moments on plutonium, and their order, may be quite different, or they may vanish.", "The magnetic order is undecided, since the states that were compared may fill their orbitals differently."], "on_the_method": {"known_error": "We have no test on magnets or on bands as narrow as its electrons' and holes', whose masses depend strongly on the functional, and whose real carriers often hop as small polarons."}}, "run_times": {"this_property": ["r²SCAN+rVV10 single point with band energies, 6 runs (12 atoms, 100 k-points, spin-polarised): from 2.8 min (bands at 55 k-points) to 8.9 min (bands at 263 k-points) on 16 vCPUs, summing to 31 min.", "BoltzTraP2, band interpolation and Boltzmann transport (12 atoms, 12 bands, 573 irreducible k-points): 11 s on 4 vCPUs (AMD EPYC).", "Together these used 8.2 vCPU-hours."]}}